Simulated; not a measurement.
{"formula": "AgV2(P2O7)2", "space_group": "P-1", "property": "effective masses", "method": {"name": "r²SCAN+U without spin–orbit coupling or phonons, as the bare bands' conductivity masses, averaged over each edge's carriers at 300 K", "program": "The DFT code and BoltzTraP2 26.3.1"}, "notes": ["A carrier's mass is the harmonic mean over directions.", "The distance to the next band is the least at one k-point, among the states within 0.1 eV of the edge.", "A density-of-states mass is that of one band with both spins which would hold as many carriers.", "The moments are held in their order, which a real crystal may have lost at 300 K. Another order, even of nearly the same energy, can halve or double a heavy mass.", "Values are capped at 50 mₑ. A heavier mass is only rough, and the interpolation's noise can make it far too light.", "These masses can depend strongly on the U, and with the same U two codes differed by a quarter in one of our tests. Real carriers in such a crystal may hop as small polarons, which are left out.", "Coordinates of k are in the reciprocal axes of the conventional cell.", "The remaining notes are on the crystal's structure and ground state.", "In our tests on oxides, the gap in r²SCAN with a U missed measured ones by 0.5 eV on average, and was about as often too wide as too narrow.", "r²SCAN+U can choose the wrong magnetic order, or give one to a crystal that really has none."], "caution": "Some of these results are doubtful; see the notes after them.", "structure": {"cell": {"a": 4.79, "b": 6.894, "c": 8.062, "alpha": 90.46, "beta": 93.91, "gamma": 105.08}, "sites": [["Ag", "1a", 0, 0, 0], ["V", "1b", 0, 0, 0.5], ["V", "1e", 0.5, 0.5, 0], ["P", "2i", 0.0044, 0.6227, 0.7518], ["P", "2i", 0.3845, 0.7687, 0.2999], ["O", "2i", 0.0973, 0.7969, 0.6385], ["O", "2i", 0.1577, 0.3248, 0.1034], ["O", "2i", 0.1882, 0.9091, 0.3144], ["O", "2i", 0.2216, 0.5496, 0.3588], ["O", "2i", 0.2543, 0.5387, 0.8077], ["O", "2i", 0.3505, 0.1746, 0.5747], ["O", "2i", 0.4568, 0.7528, 0.1218]], "relaxed_in": "r²SCAN+U (U = 1 eV on V)", "starting_structure": "a guess, made by putting other elements into another crystal's structure, and relaxing or resizing it with learned potentials"}, "values": {"electron_mass_mₑ": 8.5, "electron_masses_by_direction_mₑ": {"at 3° from a": 3.5, "at 12° from [011]": 17, "at 20° from [01−1]": "over 50"}, "electron_density_of_states_mass_mₑ": 7.9, "effective_density_of_conduction_states_at_300_K_per_cm3": 5.6e+20, "conduction_bottom_at": "zone-boundary point k = (−0.5, 0.5, 0.5)", "distance_to_the_next_conduction_band_of_its_spin_eV": 0.05, "distance_to_the_conduction_bottom_of_the_other_spin_eV": 0.92, "hole_mass_mₑ": 4.4, "hole_masses_by_direction_mₑ": {"at 9° from [111]": 2.1, "at 5° from a": 5.5, "at 15° from [01−1]": "over 50"}, "hole_density_of_states_mass_mₑ": 4.6, "effective_density_of_valence_states_at_300_K_per_cm3": 2.5e+20, "valence_top_at": "zone-boundary point k = (−0.5, 0.5, 0.5)", "distance_to_the_next_valence_band_of_its_spin_eV": 0.24, "distance_to_the_valence_top_of_the_other_spin_eV": 0.8}, "ground_state": {"method": "r²SCAN+U", "program": "dft", "energy_above_hull_meV_per_atom": 0, "magnetic_order": "ferromagnetic", "kind_of_order_is_decided_in_this_method": false}, "notes_on_the_results": {"notes": ["Electrons, whose edge lies at the zone-boundary point k = (−0.5, 0.5, 0.5): 3.47 mₑ at 3° from a, 16.8 at 12° from [011] and 140 at 20° from [01−1], with a harmonic mean of 8.46. Their density-of-states mass, that of one band with both spins which would hold as many carriers as all their valleys do, is 7.89 mₑ. At the edge's own wavevector, the next band of its spin lies 0.34 eV higher. Among the states within 0.1 eV of the edge, that vertical distance falls to about 0.05 eV. The other spin's edge lies about 0.92 eV higher.", "Holes, whose edge lies at the zone-boundary point k = (−0.5, 0.5, 0.5): 2.06 mₑ at 9° from [111], 5.53 at 5° from a and 120 at 15° from [01−1], with a harmonic mean of 4.44. Their density-of-states mass, that of one band with both spins which would hold as many carriers as all their valleys do, is 4.65 mₑ. At the edge's own wavevector, the next band of its spin lies 0.37 eV lower. Among the states within 0.1 eV of the edge, that vertical distance falls to about 0.24 eV. The other spin's edge lies about 0.80 eV lower.", "The gap of these bands, 0.35 eV, is well under HSE06's, 1.58, but HSE06 can overstate the gaps of such compounds, so either may be the nearer.", "The real crystal may be a metal, without these band edges.", "The remaining notes are on the crystal's structure and ground state.", "The magnetic order is undecided, since the lowest states are too close to rank with confidence."], "on_the_method": {"known_error": "We have no test on magnets or on bands as narrow as its electrons' and holes', whose masses depend strongly on the functional and the U, and whose real carriers often hop as small polarons."}}, "run_times": {"this_property": ["r²SCAN+U single point with band energies, 5 runs (21 atoms, 192 k-points, spin-polarised): from 38 s (bands at 110 k-points) to 79 s (bands at 320 k-points) on 16 vCPUs (AMD EPYC), summing to 4.6 min.", "BoltzTraP2, band interpolation and Boltzmann transport (21 atoms, 4 bands, 411 irreducible k-points): 8 s on 4 vCPUs (Intel Xeon).", "Together these used 74 vCPU-minutes."]}}